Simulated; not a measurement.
{"formula": "SrAc2H4S2", "space_group": "I4/mmm", "property": "orbital make-up of the electronic states", "method": {"name": "r²SCAN, with Löwdin's projections of the states", "program": "our DFT code", "known_error": "In our tests on 61 crystals, our DFT code and VASP agreed within 0.05 eV on a centre and 1 point on a share nine times in ten, but another choice of orbitals often changes a share by 10 to 60% of itself, and typically moves a centre by 0.1 eV, or by 0.3 for an early metal's d and 0.7 for a metal's p."}, "notes": ["Our DFT code projects the states on free atoms' orbitals, made orthogonal by Löwdin's method, and our own script averages over energy, so counts and shares are approximate.", "A shell's centre is the mean energy of the middle 80% of its filled states, over all its element's atoms, and its marks are the means around their 10% and 90% points. Its count includes its share of the bonds, so a formally empty shell has one too.", "Energies are from the valence-band top, and states are counted down to −12 eV, or −17 for Ac 6d and S 3p. A shell may have gaps between its marks, so its centre is a mean and needn't be a level. Weight in a distant band can pull a mark far out, and the centre too.", "The shares of the highest filled and the lowest empty state are means over any states that are degenerate with them. Those within 0.3 eV can differ, since a flatter band nearby can outweigh that state.", "The rest of the states lies in shells that aren't named, such as most elements' outer s, or in no orbital, as between the atoms. Most metals' empty p shells aren't projected on, so their neighbours' counts and shares take in part of that weight.", "The empty d shell of Sr is projected on for the shares, and not for the counts.", "The d shells of Sr and Ac are wide enough to take in part of the neighbours' states, so their weight in the filled states can be too high.", "The f shell of Ac is empty in the free atom, so its count is mixed in from other states, and its weight in the filled states depends much on the projection.", "r²SCAN puts the empty f levels of Ac too low, so their share of the lowest empty states can be too high.", "The values leave out spin–orbit coupling.", "The remaining notes are on the crystal's structure and ground state.", "The gap in r²SCAN is typically 20 to 30% too narrow, by our tests."], "structure": {"cell": {"a": 4.202, "c": 19.559}, "sites": [["Sr", "2a", 0, 0, 0], ["Ac", "4e", 0, 0, 0.3465], ["H", "8g", 0, 0.5, 0.0714], ["S", "4e", 0, 0, 0.1904]], "relaxed_in": "r²SCAN", "starting_structure": "a calculated one, made by putting other elements into a structure from the Materials Project or the Crystallography Open Database and relaxing it with the learned potential PET-OMat"}, "values": {"filled_shells": {"Ac 6d": {"electrons_per_atom": 1.9, "centre_eV": null, "lower_mark_eV": null, "upper_mark_eV": -1.5}, "Ac 5f": {"electrons_per_atom": 0.5, "centre_eV": -2.13, "lower_mark_eV": -8.3, "upper_mark_eV": -1.0}, "H 1s": {"electrons_per_atom": 1.3, "centre_eV": -2.2, "lower_mark_eV": -3.5, "upper_mark_eV": -1.2}, "S 3p": {"electrons_per_atom": 4.6, "centre_eV": -1.94, "lower_mark_eV": -3.4, "upper_mark_eV": -1.0}}, "shares_within_0.3_eV_of_the_valence_band_top_percent": {"S 3p": 60, "H 1s": 30, "Sr 4d": 3, "Ac 5f": 3, "Ac 6d": 1, "the rest": 4}, "shares_within_0.3_eV_of_the_conduction_band_bottom_percent": {"Sr 4d": 64, "Ac 6d": 21, "Ac 5f": 4, "S 3p": 2, "H 1s": 1, "the rest": 8}, "shares_of_the_highest_filled_state_percent": {"S 3p": 62, "H 1s": 33, "Ac 5f": 1, "Ac 6d": 1, "the rest": 4}, "shares_of_the_lowest_empty_state_percent": {"Sr 4d": 71, "Ac 6d": 15, "Ac 5f": 4, "S 3p": 2, "the rest": 9}}, "ground_state": {"method": "r²SCAN", "program": "our DFT code", "energy_above_hull_meV_per_atom": 50, "magnetic_order": "none"}, "notes_on_the_results": {"notes": ["Part of Ac 6d lies far down, among the s bands, which pull its lower mark down to −10.9 eV, and can pull its centre too, which comes out at −3.06 eV, so neither is given as a value."]}, "run_times": {"this_property": ["Our DFT code, r²SCAN single point with density of states, 2 runs (9 atoms, 6×6×6 k-mesh, 14×14×14 k-mesh for the density of states): 19 to 22 s each on 16 vCPUs (Intel Xeon).", "Of these, the runs added for the analysis of the shells (methods run: r²SCAN) used 5.9 vCPU-minutes.", "Of these, the runs added for the analysis of the band edges (methods run: r²SCAN) used 5.1 vCPU-minutes.", "A calculation may also rest on runs that weren't added for it."]}}